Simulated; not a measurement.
{"series": "Pt adatoms on metals' bcc (110) faces", "what_changes": "the substrate's metal", "about": "These values are gathered from the members' own records, and the series may have further members that aren't given here. A pair of members is compared in the methods that have both. The methods disagree on it if two put it in opposite orders, each by more than any stated margin, and it's otherwise too close to tell if one is within that margin. Signs are counted likewise. A percentage is null where the mean size is within the margin. Agreement between methods doesn't show that they're right.", "quantities": [{"quantity": "barrier for hopping, in the easiest direction, in eV", "methods_and_checks": ["Plane-wave PAW in the DFT code. Sites and paths were searched on a learned potential that was corrected to each member's first method, and were converged in every semilocal one, while any hybrid's values are single points. A barrier for hopping is the highest saddle on the lowest route that was found from the adatom's lowest site to a copy of it, less that site's energy. On flat faces, mostly of metals, r²SCAN+rVV10's barriers have a median error of 26% against 87 measurements, which misses our mark of 20%."], "members": [{"member": "V(110)", "note": "Its own record lists a doubt.", "PBEsol": 0.456, "r²SCAN+rVV10": 0.484, "RPBE": 0.433}, {"member": "Fe(110)", "RPBE": 0.421, "r²SCAN+rVV10": 0.464}, {"member": "Nb(110)", "r²SCAN+rVV10": 0.558, "PBEsol": 0.575, "RPBE": 0.523}, {"member": "Mo(110)", "r²SCAN+rVV10": 0.583, "PBEsol": 0.586, "RPBE": 0.5}, {"member": "Ta(110)", "r²SCAN+rVV10": 0.666, "PBEsol": 0.671, "RPBE": 0.61}, {"member": "W(110)", "r²SCAN+rVV10": 0.647, "PBEsol": 0.636, "RPBE": 0.55}], "agreement": {"margin": 0.02, "RPBE against r²SCAN+rVV10": {"on_each_member's_sign": {"agree": 6, "disagree": 0}, "on_each_pair's_order": {"agree": 12, "disagree": 1, "too_close_to_tell": 2}, "mean_difference": -0.0608, "mean_absolute_difference_as_percent_of_the_mean_size": 10.7, "mean_absolute_difference_in_changes_between_members_as_percent_of_their_mean_size": 28.5}, "PBEsol against r²SCAN+rVV10": {"on_each_member's_sign": {"agree": 5, "disagree": 0}, "on_each_pair's_order": {"agree": 8, "disagree": 0, "too_close_to_tell": 2}, "mean_difference": -0.0028, "mean_absolute_difference_as_percent_of_the_mean_size": 2.2, "mean_absolute_difference_in_changes_between_members_as_percent_of_their_mean_size": 23.4}}}, {"quantity": "adsorption energy, in eV", "methods_and_checks": ["Plane-wave PAW in the DFT code. Sites and paths were searched on a learned potential that was corrected to each member's first method, and were converged in every semilocal one, while any hybrid's values are single points. An adsorption energy is from the clean slab and the free atom, and is negative where the atom binds. Against 26 measured adsorption energies of metal atoms, nearly all on metals, r²SCAN+rVV10's median error is 26% (0.53 eV; always guessing the measured median gives 15%), and it binds too strongly in 21. That misses our mark of 10%."], "members": [{"member": "V(110)", "note": "Its own record lists a doubt.", "PBEsol": -7.466, "r²SCAN+rVV10": -7.153, "RPBE": -6.315}, {"member": "Fe(110)", "RPBE": -5.339, "r²SCAN+rVV10": -6.64}, {"member": "Nb(110)", "r²SCAN+rVV10": -7.061, "PBEsol": -7.207, "RPBE": -6.083}, {"member": "Mo(110)", "r²SCAN+rVV10": -6.681, "PBEsol": -6.913, "RPBE": -5.699}, {"member": "Ta(110)", "r²SCAN+rVV10": -7.601, "PBEsol": -7.696, "RPBE": -6.546}, {"member": "W(110)", "r²SCAN+rVV10": -6.948, "PBEsol": -7.154, "RPBE": -5.943}], "agreement": {"margin": 0.02, "all methods": {"on_each_member's_sign": {"agree": 6, "disagree": 0}, "on_each_pair's_order": {"agree": 15, "disagree": 0}}, "RPBE against r²SCAN+rVV10": {"on_each_member's_sign": {"agree": 6, "disagree": 0}, "on_each_pair's_order": {"agree": 15, "disagree": 0}, "mean_difference": 1.03, "mean_absolute_difference_as_percent_of_the_mean_size": 14.6, "mean_absolute_difference_in_changes_between_members_as_percent_of_their_mean_size": 40.6}, "PBEsol against r²SCAN+rVV10": {"on_each_member's_sign": {"agree": 5, "disagree": 0}, "on_each_pair's_order": {"agree": 10, "disagree": 0}, "mean_difference": -0.198, "mean_absolute_difference_as_percent_of_the_mean_size": 2.8, "mean_absolute_difference_in_changes_between_members_as_percent_of_their_mean_size": 25.5}}}]}